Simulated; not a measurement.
{"formula": "Sr8Cu3In4N5", "space_group": "Immm", "property": "Seebeck coefficient against doping and temperature", "of": {"carriers": "electrons"}, "method": {"name": "Boltzmann equation at a constant relaxation time, on r²SCAN's bands with spin–orbit coupling", "program": "The DFT code and BoltzTraP2 26.3.1", "known_error": "In our tests on six undoped semimetals at 300 K, it had the wrong sign in four, and missed the measured coefficients by 9 to 177 μV/K. In later tests with the DFT code on ScAs and WSi₂, whose bands overlap by over 1 eV, it had the right signs, and missed their small coefficients by up to 7 μV/K. Our only test on a doped crystal whose bands overlap by over 0.1 eV in r²SCAN was Cu₃SbSe₄, which is really a semiconductor, and there it missed measured coefficients by up to 340 μV/K. Our checks add no k-points between the lines that a note describes, so a value can occasionally be off by several times what they show, above all where many bands cross near an edge, as in a supercell."}, "notes": ["Each mass is that of one parabolic band with as many electrons and the same conductivity or Seebeck coefficient. Those are of the electrons alone, and count the undoped crystal's own among them. The Seebeck mass is null where no such band was found.", "While one sign of carrier conducts, the coefficient depends on how the relaxation time changes with energy, and not on its length. The second set of values has scattering in proportion to the density of states, which in doped crystals missed measurements by more, nearly always falling short, and sometimes had the wrong sign. Among undoped semimetals it had the measured sign in CoSi, NbP, NbAs, TaAs and ScAs, but on r²SCAN's bands not in Fe₂VAl.", "Doping only moves the Fermi level in the static crystal's bands, which is crude at 10²¹ per cm³. Phonon drag and polarons are left out, and whether the crystal can be so doped or so heated isn't calculated."], "caution": "Some of these results are doubtful; see the notes after them.", "structure": {"cell": {"a": 3.819, "b": 12.393, "c": 18.948}, "sites": [["Sr", "8l", 0, 0.3482, 0.4019], ["Sr", "8l", 0, 0.352, 0.2109], ["Cu", "2a", 0, 0, 0], ["Cu", "4i", 0, 0, 0.1924], ["In", "4g", 0, 0.35, 0], ["In", "4i", 0, 0, 0.4177], ["N", "2b", 0, 0.5, 0.5], ["N", "8l", 0, 0.1506, 0.1944]], "relaxed_in": "r²SCAN", "starting_structure": "a measured one from the Crystallography Open Database"}, "values": {"net_doping_per_cm3": [1e+18, 1e+19, 1e+20, 1e+21], "seebeck_coefficient_microvolt_per_K": {"300 K": [-10, -11, -13, 10], "600 K": [-4, -4, -5, 15], "900 K": [8, 8, 7, 19]}, "seebeck_coefficient_with_scattering_by_density_of_states_microvolt_per_K": {"300 K": [-68, -68, -60, 48], "600 K": [-53, -52, -46, 46], "900 K": [-28, -28, -24, 34]}, "seebeck_coefficient_by_axis_microvolt_per_K": {"a": {"300 K": [-13, -13, -15, null], "600 K": [-5, -6, -7, 19], "900 K": [7, 7, 7, 22]}, "b": {"300 K": [67, 67, 60, -59], "600 K": [52, 51, 45, -62], "900 K": [20, 20, 15, -45]}, "c": {"300 K": [69, 69, 61, -70], "600 K": [53, 52, 44, -76], "900 K": [16, 15, 9, -53]}}, "conductivity_over_relaxation_time_1e18_per_ohm_m_s": {"300 K": [84, 84, 87, null], "600 K": [91, 91, 92, 93], "900 K": [94, 94, 94, 90]}, "conductivity_over_relaxation_time_by_axis_1e18_per_ohm_m_s": {"a": {"300 K": [240, 250, 250, null], "600 K": [260, 260, 270, 270], "900 K": [270, 270, 270, 260]}, "b": {"300 K": [3.8, 3.7, 3.3, 4.9], "600 K": [4.1, 4.1, 3.9, 5.1], "900 K": [4.5, 4.5, 4.4, 5.2]}, "c": {"300 K": [4.5, 4.4, 3.8, 6.4], "600 K": [5.0, 5.0, 4.7, 6.9], "900 K": [5.6, 5.6, 5.5, 7.1]}}, "undoped_seebeck_coefficient_microvolt_per_K": {"300 K": -10, "600 K": -4, "900 K": 8}, "undoped_seebeck_coefficient_with_scattering_by_density_of_states_microvolt_per_K": {"300 K": -68, "600 K": -53, "900 K": -28}, "undoped_seebeck_coefficient_by_axis_microvolt_per_K": {"a": {"300 K": -13, "600 K": -5, "900 K": 7}, "b": {"300 K": 67, "600 K": 52, "900 K": 20}, "c": {"300 K": 70, "600 K": 53, "900 K": 16}}, "undoped_conductivity_over_relaxation_time_1e18_per_ohm_m_s": {"300 K": 84, "600 K": 91, "900 K": 94}, "undoped_conductivity_over_relaxation_time_by_axis_1e18_per_ohm_m_s": {"a": {"300 K": 240, "600 K": 260, "900 K": 270}, "b": {"300 K": 3.8, "600 K": 4.1, "900 K": 4.5}, "c": {"300 K": 4.5, "600 K": 5.0, "900 K": 5.6}}, "undoped_carriers_of_each_sign_per_cm3": {"300 K": 1.5e+21, "600 K": 1.6e+21, "900 K": 1.6e+21}, "fermi_level_above_the_conduction_band_bottom_eV": {"300 K": [0.59, 0.59, 0.61, 0.82], "600 K": [0.61, 0.61, 0.63, 0.8], "900 K": [0.63, 0.63, 0.64, 0.79]}, "conductivity_mass_in_electron_masses": {"300 K": [0.73, 0.73, 0.75, null], "600 K": [0.77, 0.77, 0.8, 1.2], "900 K": [0.81, 0.82, 0.84, 1.2]}, "seebeck_mass_in_electron_masses": {"300 K": [null, null, null, null], "600 K": [null, null, null, null], "900 K": [null, null, null, null]}, "highest_power_factor_over_relaxation_time_1e10_W_per_m_K2_s": {"300 K": null, "600 K": 0.36}, "doping_at_that_power_factor_per_cm3": {"300 K": null, "600 K": 2e+20}, "seebeck_coefficient_at_that_power_factor_microvolt_per_K": {"300 K": null, "600 K": -6}, "overlap_of_these_bands_eV": 1.1}, "ground_state": {"method": "r²SCAN", "program": "dft", "energy_above_hull_meV_per_atom": 0, "magnetic_order": "none"}, "notes_on_the_results": {"notes": ["The undoped crystal's own electrons and holes change the coefficient by 10 μV/K or more up to 10²¹ per cm³ at 300 K, up to 10²¹ at 600 K and up to 10²¹ at 900 K, and the second set's often at heavier doping and lower temperature too. Those values, of which some even have their sign reversed, hang on the overlap, and on giving electrons and holes the same relaxation time. r²SCAN can close a real gap.", "The bands have an overlap of 1.10 eV, against an overlap of 1.13 eV without spin–orbit coupling. A narrow gap or an overlap can change much with the method, and these results with it.", "Within 0.3 eV of their bottom, the conduction bands have minima at a point near k = (0.33, 0.63, 0) (4 valleys). Here k is in the reciprocal axes of the conventional cell. Valleys with a barrier of under 15 meV between them count as one. Where two bands cross, the interpolation can make the crossing look like a valley.", "The sums count the calculated bands' states within 1.2 eV of the band edges, with BoltzTraP2's limit on the Fermi function's argument (fd._FD_XMAX) set to 60. For the second set, our script finds the mean squared velocity at each energy in bins of 0.005 meV, on up to eight randomly shifted k-meshes.", "BoltzTraP2 interpolated the bands from 3,384 k-points that symmetry leaves distinct, and misses further points in and around the overlap by about 5 meV. The crystal's lattice planes lie up to 10.4 Å apart, so each k-point near a band edge was put on a line of 16 across the zone, at right angles to those planes. As a check, the sums were repeated with lines of half as many, and on a coarser mesh of the interpolated bands, each time with other random shifts. That changes the given tables of Seebeck coefficients and conductivities by 5% or less, with a coefficient's size taken as at least 86 μV/K and at most 500. Any that it changes by over 5%, or doesn't give, is null, as is an axis's coefficient wherever its conductivity is. So is any mass or power factor that rests on one, or itself changes by over 10%, or whose best doping isn't settled.", "If the real crystal has a gap, even HSE06 may leave it too narrow or closed, since the structure was relaxed without one, which can move the bonds that set it.", "The undoped values hang on the overlap, and the coefficient above all on the assumption that electrons and holes have the same relaxation time. At 900 K the two sets disagree even in its sign, so the bands alone don't settle it.", "The values without an axis are for grains of all orientations side by side. It can conduct under 5% as well along b and along c as it does at best, so the coefficient there is of little use, and a few carriers of the other sign can set it.", "The highest power factor is sought among the dopings of 10¹⁷ to 10²¹ per cm³ that give the coefficient the carriers' own sign, and leave the Fermi level within 0.5 eV of the overlap. At 900 K there is no such doping. At 600 K its coefficient is under 100 μV/K in size, so the carriers' own conduction of heat would leave a poor thermoelectric."]}, "run_times": {"this_property": ["r²SCAN+SOC single point with band energies, 5 runs (20 atoms, 144 k-points): from 56 s (bands at 23 k-points) to 2.3 min (bands at 135 k-points) on 16 vCPUs, summing to 9.7 min.", "r²SCAN+SOC single point with band energies, 17 runs (20 atoms, 144 k-points): from 2.5 min to 8.8 min (both of those: bands at 171 k-points) on 16 vCPUs (Intel Xeon), summing to 85 min.", "BoltzTraP2, band interpolation and Boltzmann transport, 3 runs (20 atoms, 18 bands): from 46 s (1,748 irreducible k-points) to 2.2 min (3,384 irreducible k-points) on 4 vCPUs (AMD EPYC), summing to 4.7 min.", "BoltzTraP2, band interpolation and search for valleys (20 atoms, 18 bands, 654 irreducible k-points): 11 s on 4 vCPUs (AMD EPYC).", "Together these used 26 vCPU-hours."]}}